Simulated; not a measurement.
{"formula": "Y2Co2Cu", "space_group": "Immm", "property": "surface energy and work function", "of": {"face": "(1 0 1)", "termination": "half a plane of Cu, with Y at 0.75 Å beneath it as cut"}, "method": {"name": "r²SCAN on a slab", "program": "dft", "known_error": "In our r²SCAN tests on four faces of Fe and Ni, work functions were 0.25 to 1.0 eV too low, and Fe's mean surface energy matched measurement; other magnets' are untested."}, "notes": ["The slab was started in the crystal's magnetic order, and no other was tried at the face.", "The surface stress is rough: in our test on one face of a metal, it went from 0.8 to 1.9 N/m with the mesh and the thickness.", "The moments are sizes, for each element's outermost atoms, however deep those lie. Each is within a sphere whose radius is about 0.4 of its atom's shortest bond, so a change in that bond at the face changes the value by that alone.", "The cut leaves half of one plane on each side, and a face that ends in a whole plane can have very different values.", "The slab is bare and stoichiometric. A learned potential (PET-OMat) chose its cut and starting positions, from which r²SCAN relaxed it. A reconstruction may have been missed, and no other thickness was tried.", "The remaining notes are on the crystal's structure and ground state.", "r²SCAN puts the magnetic metals Cr, Fe and Co too low in energy beside many of their compounds, so one that has been made can seem unstable, most of all where that element is among its competing phases.", "r²SCAN can give a metal moments that are too large, or that the real one lacks, and can choose the wrong order."], "structure": {"cell": {"a": 4.381, "b": 4.801, "c": 8.573}, "sites": [["Y", "4i", 0, 0, 0.3078], ["Co", "4g", 0, 0.2546, 0], ["Cu", "2b", 0, 0.5, 0.5]], "relaxed_in": "r²SCAN", "starting_structure": "a calculated one from the Alexandria database", "slab": {"atoms": 40, "thickness_A": 15.6, "surface_cell": {"a": 4.8, "b": 9.63, "gamma": 90.0}}}, "values": {"surface_energy_J_per_m2": 1.54, "work_function_eV": 2.89, "tensile_surface_stress_averaged_over_directions_N_per_m": 2.2, "outer_atoms_move_out_from_slab_middle_A": {"Cu": -0.26}, "moment_within_spheres_of_topmost_atoms_μB": {"Co": 1.52}, "their_moment_within_spheres_in_the_crystal_μB": {"Co": 1.46}}, "ground_state": {"method": "r²SCAN", "program": "dft", "energy_above_hull_meV_per_atom": 64, "magnetic_order": "antiferromagnetic"}, "notes_on_the_results": {"notes": ["The cut breaks 17.3 Y–Co (2.98 Å), 17.3 Y–Cu (2.91 to 3.43 Å), 13.0 Y–Y (3.30 to 3.40 Å) and 8.7 Co–Cu (2.51 Å) bonds per nm², for the two new faces together.", "Another cut of this face gives 1.54 J/m², as the mean of its two sides."]}, "run_times": {"this_property": ["The learned potential PET-OMat, first guess at the structure, which DFT may not use (10 atoms): 7 s on 4 vCPUs (Intel Xeon).", "The learned potential PET-OMat, screening and relaxations of candidate slabs, 3 runs (at most 96 atoms): from 45 s (1 face) to 2.6 min (13 faces) on 16 vCPUs, summing to 4.5 min.", "r²SCAN relaxation in a fixed cell (20 atoms, 72 k-points, spin-polarised, cell with vacuum, 5 steps): 3.5 min on 4 vCPUs (Intel Xeon 6975P-C).", "r²SCAN single point, 3 runs (spin-polarised): from 82 s (10 atoms, 1,248 k-points) to 14 min (20 atoms, 156 k-points, cell with vacuum) on 4 vCPUs, summing to 17 min.", "r²SCAN relaxation in a fixed cell, 4 runs (spin-polarised, cell with vacuum): from 3.4 min (40 atoms, 32 k-points, 5 steps) to 5.6 min (30 atoms, 36 k-points, 6 steps) on 16 vCPUs, summing to 17 min.", "r²SCAN single point, 5 runs (spin-polarised): from 57 s (10 atoms, 1,224 k-points) to 6.7 min (40 atoms, 72 k-points, cell with vacuum) on 16 vCPUs, summing to 19 min.", "Together these used 12 vCPU-hours.", "These runs were for 5 cuts of its faces together."]}}